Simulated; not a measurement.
{"formula": "FeNiAs", "space_group": "P4/nmm", "property": "optical response and colour of a metal", "method": {"name": "r²SCAN", "program": "dft", "known_error": "In our tests on 21 metals, its reflectance near 633 nm missed the measured one by 4 percentage points in the median, but by 19 to 28 in copper, TiN and AuAl₂, and in an earlier test by 38 in VN."}, "notes": ["The spectrum is that of independent particles, without local fields or spin–orbit coupling. The free electrons' damping isn't calculated, but taken as 0.1 eV. The transitions between bands are smeared by 0.1 eV, and their lifetimes, which would smooth peaks and dips, are left out.", "A reflectance is a flat surface's at normal incidence, and the colour is that of its mirror reflection in daylight. They and ε are means over polarisations. The film is free-standing and has that mean ε, and the sunlight is AM1.5G. The sphere is far smaller than the wavelength, and a value for a range is a mean over photon energy.", "These are the figures of the magnetic order that is given, and can change much with that order. The plasma energy and colour can be far off if the moments are false.", "The lowest plasmon is taken as the first energy at which ε₁ rises through zero with an ε₂ under 2, or under 5 if that zero is sharp. The strongest peak of energy loss can lie far higher. Over 8 eV ε₁ often grazes zero, so the plasmon can be many eV wide, and another zero could have counted. Its energy hasn't been tested against measurement.", "The remaining notes are on the crystal's structure and ground state.", "r²SCAN puts the magnetic metals Cr, Fe and Co too low in energy beside many of their compounds, so one that has been made can seem unstable, most of all where that element is among its competing phases.", "In square sheets of Fe in tetrahedra, r²SCAN gives moments that are too large, and often a gap. Real crystals with such sheets are mostly metals, with smaller moments or, as in FeSe and LiFeAs, no magnetic order.", "r²SCAN can give a metal moments that are too large, or that the real one lacks, and can choose the wrong order."], "structure": {"origin_choice": 2, "cell": {"a": 3.564, "c": 6.094}, "sites": [["Fe", "2a", 0.75, 0.25, 0], ["Ni", "2c", 0.25, 0.25, 0.3098], ["As", "2c", 0.25, 0.25, 0.7001]], "relaxed_in": "r²SCAN", "starting_structure": "a calculated one from the Alexandria database"}, "values": {"unscreened_plasma_energy_of_free_electrons_eV": 5.67, "least_unscreened_plasma_energy_over_polarisations_eV": 4.55, "polarisation_of_plasmon_and_onset": "across c", "lowest_plasmon_eV": 18.9, "interband_onset_eV": null, "reflectance_percent": {"450 nm": 51, "550 nm": 52, "633 nm": 55, "650 nm": 54}, "permittivity_at_633_nm": {"ε1": 0.65, "ε2": 21}, "interband_ε2": {"0.5 eV": 44, "0.75 eV": 29, "1 eV": 18, "1.25 eV": 15, "1.5 eV": 17, "2 eV": 21, "3 eV": 15, "5 eV": 7.8}, "colour_CIELAB": {"L*": 78, "a*": 2, "b*": 2, "C*": 2}, "sunlight_absorbed_by_an_opaque_piece_percent": 41, "daylight_through_a_10_nm_film_percent": 24, "width_of_hyperbolic_range_eV": 0.0, "absorption_of_a_small_sphere_in_water_um2_per_um3": {"400 to 700 nm": 15, "700 to 1350 nm": 6.6}, "mean_interband_ε2_from_800_to_2500_nm": 22}, "ground_state": {"method": "r²SCAN", "program": "dft", "energy_above_hull_meV_per_atom": 77, "magnetic_order": "ferromagnetic"}, "notes_on_the_results": {"notes": ["The free electrons' plasma energy is 5.67 eV (6.2 across c and 4.5 along c). The plasmon is given for light polarised across c, where the crystal conducts best. That polarisation's ε₁ first rises through zero at 1.63 eV, but with an ε₂ of 18 that is too damped to count as a plasmon. The lowest zero that is sharp, or has little loss, is the plasmon at 18.90 eV.", "Up to 8 eV, the mean ε₂ of the transitions between bands has local peaks of 21 at 1.9 eV and 11 at 4.3 eV. For light polarised across c, the ε₂ of the transitions between bands is already over 1 at 0.3 eV, the lowest energy that is looked at, so no onset is given. A clear window, in which it stays under 1 just above the plasmon, is looked for only where the plasmon lies under 5 eV.", "At 633 nm, by axis, ε is −1.7 + 20i across c and 5.4 + 24i along c.", "Between 0.5 and 5 eV, a small sphere of it in water absorbs with its most prominent peak at 3.64 eV, where its cross-section for each volume is 41 μm² per μm³ and ε is −1.2 + 8.7i for the polarisation that absorbs most. By 5 eV that cross-section has risen further, to 60. The sphere's plasmon needs ε₁ near −3.5 and a small ε₂.", "From 4.24 eV to 5.32 eV, ε₁ is negative for one polarisation and positive for another, and that is the widest of several such stretches. But to count as hyperbolic it has to be larger in size than ε₂ in both, and no such range is 0.05 eV wide. Within that stretch it comes nearest at 4.75 eV, where ε is −2.3 + 8.3i across c and 2.4 + 8.7i along c."]}, "run_times": {"this_property": ["r²SCAN single point with independent-particle optics (6 atoms, 1,152 k-points, 100 bands, k·p interpolation between the k-points, spin-polarised): 84 s on 4 vCPUs (AMD EPYC)."]}}